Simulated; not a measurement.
{"material": "amorphous Al₀.₉Ti₀.₁O₀.₉₄N₀.₄ on GaSb", "family": "amorphous insulators on silicon, germanium and other cubic channels", "design": {"channel": "GaSb", "host": "Al", "guest": "Ti", "share": 0.1, "nitrogen": 0.3}, "what": "one periodic stack of amorphous Al₀.₉Ti₀.₁O₀.₉₄N₀.₄ and GaSb(001), with two interfaces", "formula": "Al74Ga48Ti8N36O85Sb40", "method": "A stack is periodic, with two abrupt interfaces on GaSb(001), and has no native oxide, interlayer, hydrogen or fixed charge. Both of the channel's faces end in Ga. The insulator has just enough extra anions to take the electrons of the faces' cut bonds. The insulator was melted and quenched between the faces by the learned potential PET-MAD, with every mass set to 25 u, under restraints that keep the channel whole, its back bonds free of anions, the anions apart and the film unpolarised. Then r²SCAN relaxed it for up to about eight steps at one k-point, with the channel's inner planes held, and lined up the two sides by the potentials at their atoms. The insulator's edges are medians over 6 cells of the glass alone, which PET-MAD quenched and r²SCAN relaxed. They are from PBE0 with 1/ε∞ of exact exchange, in one snapshot of PET-MAD's zero-point and 300 K vibrations. The channel's edges are HSE06's at r²SCAN's lattice, with the valence edge raised as spin–orbit coupling raises r²SCAN's. The code is our DFT code, but for the channel's lattice and spin–orbit shift and the glass's ε∞, which are VASP's.", "check_against_measurements": {"summary": "This method failed its check, against internal photoemission from one group on 12 channels and photoemission from seven groups on silicon. Between channels, a change in the insulator's conduction edge over the channel's valence edge was 0.68 eV off (root mean square), where 0.5 was allowed and predicting no change gives 0.70. A change of insulator was 0.69 eV off for electrons, against 0.64, and 0.87 for holes, against 0.92. Without silica, both were about twice as far off as predicting no change. Against internal photoemission, the conduction edges of insulators other than silica lay 0.5 eV too low on silicon, on average, and 0.5 eV too high on germanium. Barriers for holes were 0.7 eV too high on average, and Al₂O₃'s and HfO₂'s on silicon 0.9 to 2.3 eV too high. Nine of the alloy channels weren't compared, SiGe among them. The channel's gap, which the barrier for electrons subtracts, is unchecked, as are the density, the permittivity and the bonds.", "properties": {}}, "caveats": ["The potential feels no long-range field, and it sets where the ions near the interface end up, and so the interface's dipole. Melting eight pairs again in r²SCAN moved their mean barriers by up to 0.7 eV, and the standard errors leave that out.", "A stack has a gap if r²SCAN gives it over 0.3 eV at its one k-point. The others are averaged in, and the mean is unsound if they are the majority.", "By our own rule, a cell is partly crystallised if its cations' strongest Bragg peak is over half a perfect crystal's. Glassy ones have 0.15 to 0.4 of it, and some lie between.", "The hybrid's gaps of these glasses can miss those of real films by about 2 eV either way. Silica's is 9.9 eV against a measured 8.9 (Afanas'ev and Stesmans, 2000)."], "against_photoemission": "This very pair wasn't compared. In the check's Al₂O₃ on GaSb, the insulator's conduction edge over the channel's valence edge is within 0.1 eV of one group's measured value, and the barrier for holes is 1.14 eV above what follows from that group's gap of the insulator. Nitrogen moves the valence edge, and this design may miss by another amount.", "this_stack": {"electron_barrier_ev": 2.292, "hole_barrier_ev": 2.573, "r2scan_gap_at_one_k_point_ev": 0.495}, "mean_of_all_stacks": {"electron_barrier_ev": 2.139, "hole_barrier_ev": 2.726, "percent_with_a_gap": 70.0}, "partly_crystallised": false, "strongest_bragg_peak_of_the_cations": 0.145, "mean_atom_of_the_channel_faces": {"bonds_to_insulator_anions": 1.812, "bonds_to_insulator_cations": 0.312, "bonds_along_the_face": 0.0, "share_with_under_four_bonds": 0.188}, "largest_force_left_ev_angstrom": 0.32, "quench_ps": 13.8, "structure_from_learned_potential": {"lattice_angstrom": [[12.272, 0.0, 0.0], [0.0, 12.272, 0.0], [0.0, 0.0, 34.43]], "sites_fractional": [["Ga", 0.0144, 0.0133, 0.442], ["Ga", 0.2183, 0.1956, 0.4479], ["Ga", 0.0342, 0.5463, 0.4434], ["Ga", 0.2335, 0.7371, 0.4528], ["Ga", 0.5135, 0.0445, 0.4509], ["Ga", 0.7202, 0.2311, 0.4496], ["Ga", 0.462, 0.4722, 0.4461], ["Ga", 0.7813, 0.8118, 0.4376], ["Sb", 0.1323, 0.3748, 0.4073], ["Sb", 0.3734, 0.1277, 0.399], ["Sb", 0.1352, 0.8762, 0.4018], ["Sb", 0.3769, 0.635, 0.405], ["Sb", 0.6202, 0.3762, 0.4037], ["Sb", 0.874, 0.1359, 0.4026], ["Sb", 0.6167, 0.8976, 0.4016], ["Sb", 0.8738, 0.6372, 0.4023], ["Ga", 0.0029, 0.2594, 0.3587], ["Ga", 0.2547, 0.9997, 0.3559], ["Ga", 0.0051, 0.7541, 0.357], ["Ga", 0.2528, 0.5024, 0.3592], ["Ga", 0.4995, 0.2527, 0.3562], ["Ga", 0.7536, 0.0076, 0.3569], ["Ga", 0.5032, 0.7554, 0.358], ["Ga", 0.7494, 0.5012, 0.3583], ["Sb", 0.125, 0.125, 0.3119], ["Sb", 0.375, 0.375, 0.3119], ["Sb", 0.125, 0.625, 0.3119], ["Sb", 0.375, 0.875, 0.3119], ["Sb", 0.625, 0.125, 0.3119], ["Sb", 0.875, 0.375, 0.3119], ["Sb", 0.625, 0.625, 0.3119], ["Sb", 0.875, 0.875, 0.3119], ["Ga", 0.0, 0.0, 0.2673], ["Ga", 0.25, 0.25, 0.2673], ["Ga", 0.0, 0.5, 0.2673], ["Ga", 0.25, 0.75, 0.2673], ["Ga", 0.5, 0.0, 0.2673], ["Ga", 0.75, 0.25, 0.2673], ["Ga", 0.5, 0.5, 0.2673], ["Ga", 0.75, 0.75, 0.2673], ["Sb", 0.125, 0.375, 0.2228], ["Sb", 0.375, 0.125, 0.2228], ["Sb", 0.125, 0.875, 0.2228], ["Sb", 0.375, 0.625, 0.2228], ["Sb", 0.625, 0.375, 0.2228], ["Sb", 0.875, 0.125, 0.2228], ["Sb", 0.625, 0.875, 0.2228], ["Sb", 0.875, 0.625, 0.2228], ["Ga", 0.0, 0.25, 0.1782], ["Ga", 0.25, 0.0, 0.1782], ["Ga", 0.0, 0.75, 0.1782], ["Ga", 0.25, 0.5, 0.1782], ["Ga", 0.5, 0.25, 0.1782], ["Ga", 0.75, 0.0, 0.1782], ["Ga", 0.5, 0.75, 0.1782], ["Ga", 0.75, 0.5, 0.1782], ["Sb", 0.125, 0.125, 0.1337], ["Sb", 0.375, 0.375, 0.1337], ["Sb", 0.125, 0.625, 0.1337], ["Sb", 0.375, 0.875, 0.1337], ["Sb", 0.625, 0.125, 0.1337], ["Sb", 0.875, 0.375, 0.1337], ["Sb", 0.625, 0.625, 0.1337], ["Sb", 0.875, 0.875, 0.1337], ["Ga", 0.0032, 0.9954, 0.0865], ["Ga", 0.2486, 0.2521, 0.0903], ["Ga", 0.0076, 0.4933, 0.0892], ["Ga", 0.2395, 0.7577, 0.0894], ["Ga", 0.5124, 0.9898, 0.0919], ["Ga", 0.7503, 0.2481, 0.0878], ["Ga", 0.502, 0.502, 0.0889], ["Ga", 0.7513, 0.7485, 0.0875], ["Sb", 0.1262, 0.37, 0.0414], ["Sb", 0.372, 0.1097, 0.0561], ["Sb", 0.101, 0.848, 0.0407], ["Sb", 0.3801, 0.6426, 0.0468], ["Sb", 0.6104, 0.3644, 0.0433], ["Sb", 0.8834, 0.1323, 0.0428], ["Sb", 0.6388, 0.8823, 0.0409], ["Sb", 0.8744, 0.6059, 0.0433], ["Ga", 0.9704, 0.2846, 0.9925], ["Ga", 0.2428, 0.9819, 0.0129], ["Ga", 0.9989, 0.6384, 0.9804], ["Ga", 0.2657, 0.5024, 0.0072], ["Ga", 0.5179, 0.1855, 0.0087], ["Ga", 0.7415, 0.0362, 0.9953], ["Ga", 0.4532, 0.8226, 0.0093], ["Ga", 0.7765, 0.4423, 0.0053], ["Al", 0.5453, 0.837, 0.7187], ["O", 0.7895, 0.5108, 0.7397], ["N", 0.1516, 0.0386, 0.7395], ["O", 0.5444, 0.7035, 0.8057], ["Al", 0.5639, 0.756, 0.9152], ["O", 0.605, 0.0454, 0.6162], ["O", 0.3006, 0.7599, 0.504], ["Al", 0.2405, 0.3974, 0.6727], ["Al", 0.0449, 0.6399, 0.5188], ["Al", 0.867, 0.0884, 0.5548], ["O", 0.1478, 0.036, 0.6097], ["O", 0.655, 0.0941, 0.7511], ["O", 0.5139, 0.8372, 0.6281], ["O", 0.5416, 0.188, 0.689], ["N", 0.5128, 0.3399, 0.6195], ["O", 0.7412, 0.1219, 0.8229], ["O", 0.8378, 0.9044, 0.7989], ["N", 0.9179, 0.4595, 0.6463], ["O", 0.9016, 0.6386, 0.9393], ["Al", 0.0304, 0.3008, 0.5646], ["Al", 0.5131, 0.5768, 0.7792], ["Ti", 0.1839, 0.8374, 0.8131], ["Al", 0.352, 0.08, 0.9543], ["O", 0.4338, 0.7407, 0.7128], ["O", 0.9073, 0.3854, 0.5586], ["O", 0.0248, 0.8422, 0.7113], ["Al", 0.1067, 0.1448, 0.5216], ["N", 0.3677, 0.922, 0.9834], ["O", 0.5497, 0.6521, 0.8822], ["Al", 0.4307, 0.4497, 0.6429], ["Al", 0.4471, 0.2377, 0.6585], ["N", 0.504, 0.799, 0.5435], ["O", 0.9581, 0.2242, 0.6413], ["Al", 0.101, 0.6403, 0.862], ["Al", 0.7638, 0.4359, 0.7924], ["O", 0.3207, 0.2377, 0.4886], ["O", 0.0591, 0.3019, 0.5138], ["N", 0.3599, 0.0019, 0.9079], ["O", 0.2398, 0.1111, 0.5439], ["O", 0.4875, 0.5728, 0.6508], ["O", 0.8738, 0.5312, 0.8083], ["O", 0.8952, 0.6172, 0.5964], ["O", 0.81, 0.5117, 0.8931], ["O", 0.9106, 0.7245, 0.7762], ["Al", 0.8365, 0.2186, 0.673], ["O", 0.1591, 0.6935, 0.8193], ["Al", 0.7366, 0.8847, 0.9099], ["O", 0.3061, 0.7299, 0.5892], ["Ti", 0.0933, 0.8827, 0.8938], ["O", 0.8086, 0.335, 0.4961], ["N", 0.8431, 0.9301, 0.8737], ["O", 0.7553, 0.8754, 0.6476], ["O", 0.5572, 0.5481, 0.7295], ["O", 0.015, 0.7646, 0.8699], ["Al", 0.8984, 0.7501, 0.5757], ["O", 0.6466, 0.9831, 0.5409], ["Ti", 0.3539, 0.3944, 0.5067], ["Ti", 0.972, 0.2544, 0.8104], ["Al", 0.6699, 0.2008, 0.7855], ["O", 0.9132, 0.8887, 0.4551], ["Al", 0.3667, 0.1195, 0.5149], ["Al", 0.1316, 0.575, 0.7089], ["O", 0.1933, 0.8298, 0.9263], ["O", 0.2175, 0.6104, 0.8926], ["O", 0.4797, 0.9518, 0.8368], ["Al", 0.8503, 0.9827, 0.6493], ["N", 0.2237, 0.4629, 0.7233], ["Al", 0.3262, 0.5039, 0.8063], ["Al", 0.6349, 0.6382, 0.8394], ["Al", 0.6126, 0.9221, 0.6455], ["Ti", 0.3747, 0.6541, 0.8793], ["Al", 0.321, 0.7293, 0.7459], ["Al", 0.0855, 0.3848, 0.7326], ["Al", 0.3302, 0.8688, 0.9336], ["Al", 0.4783, 0.0585, 0.5921], ["Al", 0.8713, 0.4526, 0.6987], ["O", 0.0787, 0.269, 0.8475], ["N", 0.1782, 0.9457, 0.8552], ["O", 0.4027, 0.0627, 0.7391], ["O", 0.357, 0.7658, 0.8491], ["O", 0.0442, 0.2925, 0.7672], ["Al", 0.0452, 0.0277, 0.778], ["Al", 0.2689, 0.6607, 0.5443], ["O", 0.9418, 0.3602, 0.8974], ["Ti", 0.6549, 0.839, 0.5379], ["O", 0.5365, 0.8775, 0.7662], ["N", 0.6397, 0.1368, 0.9815], ["N", 0.7676, 0.7095, 0.8545], ["Al", 0.9429, 0.3855, 0.504], ["O", 0.7271, 0.4172, 0.5871], ["Al", 0.712, 0.136, 0.6048], ["Al", 0.2365, 0.4359, 0.5814], ["O", 0.3103, 0.4454, 0.4607], ["Al", 0.0992, 0.1007, 0.9455], ["N", 0.0012, 0.5146, 0.7276], ["O", 0.7326, 0.2441, 0.6371], ["Al", 0.6613, 0.4432, 0.7238], ["O", 0.1112, 0.3371, 0.682], ["Al", 0.8411, 0.0215, 0.8288], ["Al", 0.8424, 0.2759, 0.9237], ["O", 0.5917, 0.8952, 0.9046], ["Al", 0.1198, 0.7667, 0.6859], ["O", 0.86, 0.6718, 0.6774], ["Al", 0.2876, 0.9949, 0.7497], ["Al", 0.7279, 0.0002, 0.7205], ["Al", 0.2747, 0.0706, 0.5924], ["N", 0.1111, 0.1017, 0.4716], ["Ti", 0.8767, 0.7932, 0.8353], ["N", 0.6677, 0.3396, 0.7625], ["Al", 0.6886, 0.196, 0.8656], ["O", 0.1797, 0.3678, 0.9001], ["N", 0.4116, 0.9944, 0.4891], ["Al", 0.5262, 0.6402, 0.6909], ["N", 0.8638, 0.3844, 0.9674], ["Al", 0.4327, 0.2625, 0.5826], ["Al", 0.0822, 0.9141, 0.6248], ["N", 0.0969, 0.6374, 0.6577], ["N", 0.9927, 0.2077, 0.9462], ["O", 0.364, 0.6217, 0.7757], ["N", 0.8488, 0.334, 0.8235], ["O", 0.6334, 0.7353, 0.6961], ["N", 0.5802, 0.2553, 0.8273], ["Al", 0.4079, 0.861, 0.5102], ["O", 0.6907, 0.4366, 0.6744], ["O", 0.4931, 0.4261, 0.4983], ["Al", 0.3627, 0.4088, 0.7332], ["O", 0.7986, 0.0798, 0.6838], ["O", 0.3257, 0.3329, 0.561], ["Al", 0.7682, 0.3262, 0.5467], ["O", 0.1976, 0.7009, 0.7223], ["N", 0.1121, 0.3672, 0.5991], ["O", 0.8333, 0.0548, 0.6053], ["Ti", 0.4548, 0.8389, 0.8062], ["Al", 0.886, 0.0304, 0.9124], ["N", 0.3057, 0.8589, 0.7754], ["O", 0.7906, 0.9735, 0.9473], ["O", 0.2184, 0.4257, 0.8193], ["Al", 0.8977, 0.457, 0.853], ["O", 0.6924, 0.2763, 0.9132], ["O", 0.2949, 0.4999, 0.9575], ["O", 0.0104, 0.5361, 0.8734], ["N", 0.3203, 0.1981, 0.8513], ["Al", 0.4976, 0.9909, 0.885], ["Al", 0.8575, 0.4777, 0.5976], ["O", 0.0192, 0.9865, 0.9266], ["N", 0.2156, 0.0885, 0.9762], ["Al", 0.4665, 0.1954, 0.8519], ["O", 0.008, 0.8113, 0.6018], ["N", 0.1285, 0.6406, 0.562], ["Al", 0.7686, 0.7735, 0.6858], ["N", 0.7378, 0.1828, 0.5543], ["N", 0.4863, 0.1543, 0.5493], ["O", 0.3725, 0.9589, 0.5837], ["Al", 0.0419, 0.9888, 0.7067], ["Al", 0.0664, 0.272, 0.9004], ["Al", 0.7949, 0.6511, 0.904], ["Al", 0.0195, 0.113, 0.6171], ["N", 0.3786, 0.1544, 0.6188], ["N", 0.6221, 0.1378, 0.4731], ["O", 0.4242, 0.7558, 0.929], ["O", 0.9783, 0.5201, 0.4963], ["O", 0.8684, 0.3126, 0.7074], ["Al", 0.9195, 0.8584, 0.7546], ["O", 0.3929, 0.5388, 0.8498], ["O", 0.9645, 0.0953, 0.8142], ["O", 0.1811, 0.8302, 0.6453], ["Al", 0.56, 0.3798, 0.8], ["N", 0.5607, 0.1238, 0.8875], ["Al", 0.6198, 0.1181, 0.5251], ["O", 0.0538, 0.8861, 0.7913], ["Al", 0.1576, 0.706, 0.6097], ["O", 0.8957, 0.9763, 0.5286], ["O", 0.2988, 0.5185, 0.541], ["N", 0.6327, 0.5107, 0.811], ["O", 0.798, 0.87, 0.723], ["O", 0.4477, 0.1906, 0.9578], ["N", 0.5948, 0.9598, 0.6961], ["Al", 0.2208, 0.3155, 0.8502], ["O", 0.8353, 0.1526, 0.8926], ["O", 0.9393, 0.0095, 0.7428], ["Al", 0.6566, 0.3682, 0.6314], ["Al", 0.1904, 0.4953, 0.9235], ["Al", 0.5882, 0.1861, 0.9348], ["O", 0.1173, 0.6527, 0.4727], ["N", 0.3802, 0.3529, 0.6846], ["O", 0.1532, 0.145, 0.9008], ["Al", 0.9524, 0.6088, 0.6467], ["Al", 0.2565, 0.0744, 0.8738], ["O", 0.7069, 0.7473, 0.9293], ["O", 0.9442, 0.7439, 0.5258], ["N", 0.9958, 0.9999, 0.6552], ["Al", 0.4256, 0.8161, 0.5901], ["O", 0.7428, 0.8121, 0.492], ["N", 0.4313, 0.4259, 0.7788], ["Al", 0.9076, 0.5869, 0.7629], ["Al", 0.0254, 0.3548, 0.6418], ["N", 0.004, 0.1524, 0.5643], ["O", 0.0661, 0.5198, 0.9519], ["Al", 0.937, 0.493, 0.9242], ["Al", 0.5307, 0.0803, 0.7198], ["O", 0.7642, 0.7967, 0.5707], ["Al", 0.8796, 0.8591, 0.5035], ["O", 0.2897, 0.4662, 0.6288]]}, "structure_after_r2scan": {"lattice_angstrom": [[12.272, 0.0, 0.0], [0.0, 12.272, 0.0], [0.0, 0.0, 34.43]], "sites_fractional": [["Ga", 0.0084, 0.0078, 0.4401], ["Ga", 0.2117, 0.1952, 0.4441], ["Ga", 0.0303, 0.5458, 0.4449], ["Ga", 0.2266, 0.7397, 0.4542], ["Ga", 0.5099, 0.0349, 0.4478], ["Ga", 0.7153, 0.227, 0.4471], ["Ga", 0.4571, 0.4739, 0.4447], ["Ga", 0.7777, 0.8035, 0.4343], ["Sb", 0.1281, 0.3763, 0.4074], ["Sb", 0.3712, 0.1261, 0.3976], ["Sb", 0.1328, 0.874, 0.4012], ["Sb", 0.3715, 0.6378, 0.406], ["Sb", 0.6154, 0.3752, 0.4033], ["Sb", 0.8707, 0.134, 0.4021], ["Sb", 0.6157, 0.8937, 0.3994], ["Sb", 0.8732, 0.6318, 0.4014], ["Ga", 0.0011, 0.2587, 0.3586], ["Ga", 0.2532, 0.9976, 0.3552], ["Ga", 0.0036, 0.7518, 0.3565], ["Ga", 0.2518, 0.5021, 0.3594], ["Ga", 0.498, 0.2513, 0.3555], ["Ga", 0.7524, 0.0068, 0.356], ["Ga", 0.5006, 0.7529, 0.3574], ["Ga", 0.7469, 0.4979, 0.3579], ["Sb", 0.125, 0.125, 0.3119], ["Sb", 0.375, 0.375, 0.3119], ["Sb", 0.125, 0.625, 0.3119], ["Sb", 0.375, 0.875, 0.3119], ["Sb", 0.625, 0.125, 0.3119], ["Sb", 0.875, 0.375, 0.3119], ["Sb", 0.625, 0.625, 0.3119], ["Sb", 0.875, 0.875, 0.3119], ["Ga", 0.0, 0.0, 0.2673], ["Ga", 0.25, 0.25, 0.2673], ["Ga", 0.0, 0.5, 0.2673], ["Ga", 0.25, 0.75, 0.2673], ["Ga", 0.5, 0.0, 0.2673], ["Ga", 0.75, 0.25, 0.2673], ["Ga", 0.5, 0.5, 0.2673], ["Ga", 0.75, 0.75, 0.2673], ["Sb", 0.125, 0.375, 0.2228], ["Sb", 0.375, 0.125, 0.2228], ["Sb", 0.125, 0.875, 0.2228], ["Sb", 0.375, 0.625, 0.2228], ["Sb", 0.625, 0.375, 0.2228], ["Sb", 0.875, 0.125, 0.2228], ["Sb", 0.625, 0.875, 0.2228], ["Sb", 0.875, 0.625, 0.2228], ["Ga", 0.0, 0.25, 0.1782], ["Ga", 0.25, 0.0, 0.1782], ["Ga", 0.0, 0.75, 0.1782], ["Ga", 0.25, 0.5, 0.1782], ["Ga", 0.5, 0.25, 0.1782], ["Ga", 0.75, 0.0, 0.1782], ["Ga", 0.5, 0.75, 0.1782], ["Ga", 0.75, 0.5, 0.1782], ["Sb", 0.125, 0.125, 0.1337], ["Sb", 0.375, 0.375, 0.1337], ["Sb", 0.125, 0.625, 0.1337], ["Sb", 0.375, 0.875, 0.1337], ["Sb", 0.625, 0.125, 0.1337], ["Sb", 0.875, 0.375, 0.1337], ["Sb", 0.625, 0.625, 0.1337], ["Sb", 0.875, 0.875, 0.1337], ["Ga", 0.0037, 0.995, 0.0864], ["Ga", 0.2493, 0.251, 0.0897], ["Ga", 0.009, 0.4914, 0.0883], ["Ga", 0.2418, 0.7544, 0.0889], ["Ga", 0.5101, 0.9922, 0.0919], ["Ga", 0.7507, 0.2464, 0.0873], ["Ga", 0.5027, 0.5012, 0.0881], ["Ga", 0.7518, 0.7479, 0.0872], ["Sb", 0.1238, 0.3649, 0.0393], ["Sb", 0.3691, 0.1068, 0.0537], ["Sb", 0.0995, 0.8441, 0.041], ["Sb", 0.38, 0.6385, 0.0445], ["Sb", 0.6064, 0.358, 0.0417], ["Sb", 0.8812, 0.128, 0.0409], ["Sb", 0.6373, 0.8812, 0.0411], ["Sb", 0.8701, 0.5973, 0.0416], ["Ga", 0.9677, 0.2767, 0.9898], ["Ga", 0.2403, 0.9749, 0.0113], ["Ga", 0.9881, 0.62, 0.9774], ["Ga", 0.2645, 0.4974, 0.0051], ["Ga", 0.5159, 0.1795, 0.0058], ["Ga", 0.7377, 0.0276, 0.9938], ["Ga", 0.4526, 0.8204, 0.0094], ["Ga", 0.773, 0.4318, 0.0025], ["Al", 0.5437, 0.8211, 0.7163], ["O", 0.7871, 0.4926, 0.7359], ["N", 0.1495, 0.0258, 0.738], ["O", 0.5392, 0.6862, 0.8021], ["Al", 0.556, 0.7407, 0.9119], ["O", 0.6038, 0.0342, 0.613], ["O", 0.2888, 0.7611, 0.5055], ["Al", 0.236, 0.3807, 0.6703], ["Al", 0.0343, 0.6428, 0.5203], ["Al", 0.8681, 0.0819, 0.5513], ["O", 0.1461, 0.0115, 0.6006], ["O", 0.6582, 0.0793, 0.7466], ["O", 0.5104, 0.8334, 0.6229], ["O", 0.5385, 0.1686, 0.6853], ["N", 0.5075, 0.32, 0.6171], ["O", 0.7373, 0.1046, 0.8203], ["O", 0.8365, 0.888, 0.7971], ["N", 0.9138, 0.4477, 0.6438], ["O", 0.8925, 0.6215, 0.9361], ["Al", 0.0249, 0.2914, 0.5621], ["Al", 0.508, 0.5587, 0.7762], ["Ti", 0.1795, 0.8194, 0.811], ["Al", 0.349, 0.067, 0.9522], ["O", 0.4302, 0.7261, 0.7096], ["O", 0.9015, 0.3765, 0.5573], ["O", 0.0207, 0.8317, 0.7068], ["Al", 0.1051, 0.1397, 0.5178], ["N", 0.3659, 0.9132, 0.981], ["O", 0.5428, 0.6378, 0.8784], ["Al", 0.4274, 0.4297, 0.6412], ["Al", 0.443, 0.2136, 0.6544], ["N", 0.498, 0.7772, 0.5377], ["O", 0.9556, 0.2129, 0.635], ["Al", 0.0942, 0.6253, 0.8588], ["Al", 0.7591, 0.4191, 0.7892], ["O", 0.3161, 0.2368, 0.4845], ["O", 0.0524, 0.2979, 0.5113], ["N", 0.3546, 0.988, 0.9057], ["O", 0.2387, 0.1042, 0.5388], ["O", 0.4803, 0.5555, 0.6489], ["O", 0.868, 0.514, 0.8047], ["O", 0.8859, 0.6091, 0.5948], ["O", 0.8023, 0.4952, 0.8893], ["O", 0.9083, 0.7082, 0.7723], ["Al", 0.8384, 0.1963, 0.6684], ["O", 0.1521, 0.6752, 0.8156], ["Al", 0.7296, 0.8692, 0.909], ["O", 0.3146, 0.7022, 0.5891], ["Ti", 0.0891, 0.8686, 0.892], ["O", 0.8033, 0.3307, 0.4946], ["N", 0.8353, 0.9126, 0.872], ["O", 0.7513, 0.8587, 0.6445], ["O", 0.5538, 0.5317, 0.7267], ["O", 0.0125, 0.7518, 0.8667], ["Al", 0.8738, 0.7457, 0.5763], ["O", 0.6091, 0.975, 0.5412], ["Ti", 0.3458, 0.3891, 0.504], ["Ti", 0.9683, 0.2371, 0.8076], ["Al", 0.6679, 0.1836, 0.7824], ["O", 0.9112, 0.8749, 0.4518], ["Al", 0.364, 0.1174, 0.5095], ["Al", 0.1299, 0.5584, 0.7075], ["O", 0.1882, 0.8164, 0.9248], ["O", 0.2099, 0.5967, 0.8895], ["O", 0.4731, 0.9358, 0.8346], ["Al", 0.8629, 0.9515, 0.6399], ["N", 0.2216, 0.4451, 0.7206], ["Al", 0.3211, 0.4872, 0.803], ["Al", 0.6284, 0.6207, 0.836], ["Al", 0.6121, 0.9122, 0.6423], ["Ti", 0.3664, 0.6395, 0.8761], ["Al", 0.318, 0.7143, 0.7433], ["Al", 0.0834, 0.367, 0.7304], ["Al", 0.3251, 0.8555, 0.9321], ["Al", 0.4875, 0.0354, 0.581], ["Al", 0.872, 0.4326, 0.6968], ["O", 0.0739, 0.2551, 0.8446], ["N", 0.173, 0.9304, 0.8529], ["O", 0.4016, 0.046, 0.7363], ["O", 0.3474, 0.7483, 0.8444], ["O", 0.0409, 0.2721, 0.764], ["Al", 0.0428, 0.0115, 0.7758], ["Al", 0.2594, 0.654, 0.5425], ["O", 0.9358, 0.3448, 0.8939], ["Ti", 0.64, 0.8289, 0.5334], ["O", 0.5311, 0.8621, 0.7636], ["N", 0.6386, 0.13, 0.9788], ["N", 0.7623, 0.6924, 0.8509], ["Al", 0.9366, 0.3832, 0.5033], ["O", 0.7197, 0.4043, 0.585], ["Al", 0.7133, 0.1197, 0.6022], ["Al", 0.2351, 0.4186, 0.5798], ["O", 0.3046, 0.4459, 0.4584], ["Al", 0.0944, 0.0884, 0.9431], ["N", 0.9991, 0.4964, 0.7253], ["O", 0.7328, 0.2285, 0.6338], ["Al", 0.6573, 0.4262, 0.7207], ["O", 0.1064, 0.3215, 0.6791], ["Al", 0.8372, 0.0052, 0.8271], ["Al", 0.8382, 0.2603, 0.9212], ["O", 0.5857, 0.8801, 0.9024], ["Al", 0.113, 0.7508, 0.6831], ["O", 0.8608, 0.6621, 0.6751], ["Al", 0.285, 0.9818, 0.7481], ["Al", 0.7309, 0.986, 0.715], ["Al", 0.2756, 0.0484, 0.585], ["N", 0.1076, 0.0987, 0.4677], ["Ti", 0.8707, 0.7787, 0.8339], ["N", 0.6646, 0.3227, 0.7593], ["Al", 0.6838, 0.1787, 0.8628], ["O", 0.1748, 0.3551, 0.8971], ["N", 0.4053, 0.989, 0.4853], ["Al", 0.5222, 0.6235, 0.6886], ["N", 0.859, 0.3743, 0.9638], ["Al", 0.4293, 0.2444, 0.5795], ["Al", 0.0731, 0.9, 0.6207], ["N", 0.0966, 0.6177, 0.6559], ["N", 0.9888, 0.197, 0.9438], ["O", 0.3594, 0.6044, 0.7721], ["N", 0.846, 0.3176, 0.8196], ["O", 0.6295, 0.7187, 0.6926], ["N", 0.5759, 0.237, 0.8238], ["Al", 0.3944, 0.8677, 0.5148], ["O", 0.6821, 0.4192, 0.6713], ["O", 0.4847, 0.4226, 0.4962], ["Al", 0.359, 0.3863, 0.7305], ["O", 0.802, 0.0563, 0.6766], ["O", 0.3267, 0.3234, 0.5587], ["Al", 0.7636, 0.315, 0.5449], ["O", 0.1947, 0.6865, 0.719], ["N", 0.1093, 0.3551, 0.5964], ["O", 0.8338, 0.039, 0.5999], ["Ti", 0.4507, 0.8226, 0.8039], ["Al", 0.8798, 0.0134, 0.9106], ["N", 0.3011, 0.8436, 0.7728], ["O", 0.7845, 0.9589, 0.9458], ["O", 0.2136, 0.407, 0.8148], ["Al", 0.8923, 0.4413, 0.8498], ["O", 0.6889, 0.2611, 0.9095], ["O", 0.2889, 0.4908, 0.955], ["O", 0.0029, 0.5222, 0.8698], ["N", 0.3156, 0.1824, 0.848], ["Al", 0.4917, 0.9758, 0.8829], ["Al", 0.8481, 0.4682, 0.5964], ["O", 0.0139, 0.974, 0.9241], ["N", 0.2118, 0.0771, 0.973], ["Al", 0.4618, 0.1791, 0.8491], ["O", 0.9483, 0.839, 0.6059], ["N", 0.1203, 0.6554, 0.5627], ["Al", 0.7647, 0.7594, 0.6833], ["N", 0.7359, 0.1699, 0.5511], ["N", 0.4839, 0.1497, 0.5432], ["O", 0.3719, 0.9358, 0.5688], ["Al", 0.0402, 0.9799, 0.7042], ["Al", 0.0614, 0.2586, 0.8977], ["Al", 0.7866, 0.6339, 0.9009], ["Al", 0.0254, 0.1023, 0.6131], ["N", 0.3805, 0.1266, 0.6125], ["N", 0.6227, 0.1265, 0.4693], ["O", 0.4159, 0.7419, 0.9244], ["O", 0.9721, 0.5194, 0.4974], ["O", 0.8689, 0.2923, 0.7026], ["Al", 0.9163, 0.8431, 0.7519], ["O", 0.3854, 0.5235, 0.8468], ["O", 0.9611, 0.0774, 0.8121], ["O", 0.1677, 0.8088, 0.6393], ["Al", 0.5564, 0.3619, 0.7966], ["N", 0.5563, 0.1085, 0.8847], ["Al", 0.6175, 0.1114, 0.5212], ["O", 0.0522, 0.869, 0.7877], ["Al", 0.1747, 0.679, 0.6114], ["O", 0.8838, 0.9766, 0.5211], ["O", 0.2773, 0.5087, 0.5389], ["N", 0.628, 0.4935, 0.8076], ["O", 0.7941, 0.8536, 0.7208], ["O", 0.4453, 0.1776, 0.9547], ["N", 0.5937, 0.9431, 0.6932], ["Al", 0.2167, 0.3001, 0.8474], ["O", 0.8315, 0.1354, 0.8904], ["O", 0.9363, 0.9945, 0.7405], ["Al", 0.6514, 0.3483, 0.6292], ["Al", 0.1844, 0.4825, 0.9211], ["Al", 0.584, 0.1731, 0.9318], ["O", 0.1088, 0.6547, 0.4737], ["N", 0.3738, 0.33, 0.6812], ["O", 0.1469, 0.1312, 0.8978], ["Al", 0.9498, 0.5955, 0.6447], ["Al", 0.2515, 0.0601, 0.8717], ["O", 0.6989, 0.7298, 0.9262], ["O", 0.9299, 0.743, 0.5272], ["N", 0.0044, 0.9978, 0.6527], ["Al", 0.4315, 0.7886, 0.5859], ["O", 0.7345, 0.8092, 0.4885], ["N", 0.4276, 0.4086, 0.7757], ["Al", 0.9041, 0.5705, 0.7599], ["Al", 0.0211, 0.3423, 0.639], ["N", 0.0051, 0.1426, 0.5604], ["O", 0.0585, 0.5058, 0.9486], ["Al", 0.9283, 0.4762, 0.9212], ["Al", 0.5305, 0.0629, 0.7171], ["O", 0.7387, 0.7822, 0.568], ["Al", 0.8714, 0.8531, 0.5003], ["O", 0.2862, 0.4521, 0.627]]}, "definitions": "The barrier for holes is the channel's valence edge less the insulator's, and that for electrons is the insulator's conduction edge less the channel's. By our own rule, the glass's valence edge passes over one filled level for every 20 anions, which in oxides usually puts it 0.2 to 0.7 eV under the highest, and with nitrogen can put it further. Its conduction edge passes over up to as many empty levels that are spread over fewer than ten atoms.", "run_times": ["r²SCAN and HSE06 on the channel's crystal in our DFT code (8 atoms): 64 s on 16 vCPUs (AMD EPYC).", "melt, quench and vibrations of the glass with PET-MAD, 6 runs (122 atoms): 1,543 to 2,869 s each on 4 vCPUs (AMD EPYC, Intel Xeon).", "r²SCAN relaxation of the glass in our DFT code, 6 runs (122 atoms): 136 to 544 s each on 16 vCPUs (AMD EPYC).", "levels of the glass in our DFT code, once with HSE06 and twice with dielectric-dependent PBE0, 6 runs (122 atoms): 207 to 402 s each on 16 vCPUs (AMD EPYC, Intel Xeon).", "melt and quench of the insulator on the channel with PET-MAD, 10 runs (291 atoms): 600 to 1,730 s each on 16 vCPUs (AMD EPYC, Intel Xeon).", "r²SCAN relaxation of the stack in our DFT code, 10 runs (291 atoms): 300 to 833 s each on 16 vCPUs (AMD EPYC, Intel Xeon)."]}